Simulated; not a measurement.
{"formula": "LaSe", "space_group": "Fm-3m", "property": "relaxed structure and ground state", "method": {"name": "revPBE+D3", "program": "dft", "in_general": "The crystal is relaxed with density functional theory in a plane-wave PAW code, using revPBE+D3, with spin. That is revPBE, a GGA functional, with the D3(BJ) correction for dispersion forces. DFT starts from a learned potential's guess (PET-MAD or PET-OMat) where that lies near the starting structure, and from the starting structure too where the guess goes far. A few collinear magnetic orders are tried wherever a moment survives, and the relaxation keeps the starting symmetry unless such an order lowers it. All this is at 0 K, for perfectly ordered crystals, without zero-point energy, spin–orbit coupling or a Hubbard U."}, "values": {"volume_Å3_per_atom": 27.09, "density_g_per_cm3": 6.68, "formation_energy_eV_per_atom": -2.042, "band_gap_eV": 0.0, "magnetic_order": "none"}, "structure": {"cell": {"a": 6.007}, "sites": [["La", "4a", 0, 0, 0], ["Se", "4b", 0.5, 0.5, 0.5]], "relaxed_in": "revPBE+D3", "starting_structure": "a measured one from the Crystallography Open Database", "before_relaxation": {"space_group": "Fm-3m", "cell": {"a": 6.044}, "sites": [["La", "4a", 0, 0, 0], ["Se", "4b", 0.5, 0.5, 0.5]]}}, "measured": ["Measured at an unlisted temperature: a = 6.044 Å (Inorganic Materials (USSR) 5, 217, 1969; COD 1539378). The relaxed volume is 1.8% smaller."], "notes_on_the_results": {"notes": ["Relaxed LaSe: space group Fm-3m, 2 atoms in the primitive cell, 27.09 Å³ per atom, 6.68 g/cm³", "Neighbours: La has 6 Se at 3.00 Å [LaSe₆ octahedron]. Se has 6 La at 3.00 Å.", "Formation energy: −2.042 eV per atom, from double hcp La (space group P6_3/mmc) and trigonal Se (space group P3_121).", "Magnetism: no moments. No lower state came from starting with parallel spins.", "Band gap (revPBE+D3): none, so it is a metal. The density of states at the Fermi level, averaged over about 0.1 eV, is 0.64 per eV per atom."]}, "run_times": {"this_calculation": ["revPBE+D3 single point, 4 runs (2 atoms): from 1 s (1,024 k-points, light settings) to 4 s (1,024 k-points, spin-polarised, light settings) on 4 vCPUs (Intel Xeon), summing to 10 s.", "revPBE+D3 relaxation, 2 runs (2 atoms): 5 s (12×12×12 k-mesh, 5 steps) and 11 s (16×16×16 k-mesh, 4 steps) on 4 vCPUs.", "revPBE+D3 single point with band energies (2 atoms, 9×9×9 k-mesh, bands at 145 k-points): 3 s on 4 vCPUs (Intel Xeon).", "s-dftd3, D3 dispersion energies at several volumes (2 atoms): 1 s on 4 vCPUs (AMD EPYC).", "Together these used 2.0 vCPU-minutes."]}}